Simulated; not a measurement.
{"pair": "Co–Rh", "atomic_numbers": [27, 45], "series": ["Short-range repulsion between Co and another atom", "Short-range repulsion between Rh and another atom"], "about": "The energy of two neutral atoms as they're pushed together, over that of the separate atoms in the same method. It sets how an ion scatters and slows in plasma etching, sputtering and implantation. Each value is that of the lowest electronic state found with the nuclei at rest. A real collision can be too fast to stay in that state, and can eject electrons, and in a solid the neighbours change the last few eV.", "method": "All-electron calculations in PySCF, spin-unrestricted, with scalar relativity (spin-free X2C), Gaussian nuclei, density fitting and no spin–orbit coupling. The basis is Dyall's uncontracted all-electron triple-zeta one, to which we added even-tempered diffuse functions, and d and f functions in its gaps. It has no counterpoise correction. Of the functionals, r²SCAN is the main one, and only ωB97M-V has a term for dispersion.", "search": "At each distance r²SCAN searched the spins and the numbers of filled σ, π, δ and φ orbitals, in the like double-zeta basis, with real orbitals and the symmetry C2v. It moved one electron at a time, tried the neighbouring distances' configurations and orbitals, and tried opposite spins on the two atoms. The other methods ranked up to twelve of its configurations within 2 eV of its lowest, in that basis. Its own lowest few and each of theirs were then run in the triple-zeta basis, where each method gives its lowest. They all start from r²SCAN's orbitals, so they can miss a state that it puts higher or lacks, as where Hartree–Fock would part the two spins further, or slide into another of the same symmetry. No solution's stability was tested, so one may be a saddle point, and too high. For each free atom, up to eight within 2 eV were run in every method. A d-block atom was also run from every high-spin filling of its s and d orbitals, and of their hybrids. Under about 100 eV, Hartree–Fock then made a like search of its own for the pair, and gives the lower of its two results. MP2 and CCSD(T) weren't run on that search's states.", "correlated_methods": "CCSD(T) is unrestricted MP2 in the triple-zeta basis, plus the difference between CCSD(T) and MP2 in the double-zeta one, without its highest empty orbitals. For the pair it's the lowest over the configurations that are lowest in r²SCAN, ωB97M-V or MP2. A run with an amplitude over 0.6 has broken down, and isn't counted, for the pair or for an atom. CCSD(T) also needs the same Hartree–Fock determinant in both bases. So under 100 eV it isn't given where a jump in the difference between their MP2 correlation energies suggests otherwise, as at about 0.2% of points. MP2 and CCSD(T) correlate the outer 34 of the 72 electrons, and are given only at distances where a gap still lies between those and the rest. In MP2 tests of four heavy pairs that freeze shallow shells, that raised the repulsion by up to 4% at 20 to 110 eV, and by up to 16% at a few eV.", "formulas": "ZBL, Kr–C and Molière aren't calculations of this pair. They're the general screened Coulomb formulas that simulators of sputtering and implantation use, with the last two on Firsov's screening length, as in SDTrimSP's manual (Mutzke et al., report IPP 2019-02).", "numerical_checks": "A sample of 89 pairs was searched again, about twice as widely. Atoms with open d shells are the hardest to search, and there is one such atom in 39 of those pairs, and two in 14. Of the sample's 1845 distances, the second search was over 0.05 eV lower at 5 (at worst by 0.08 eV, for Mg–La at 2.2 Å, or 4% of its energy of 2.11 eV), and the first at 4 (at worst by 0.12 eV, for Br–Zr at 2 Å, or 7.1% of its energy of -1.67 eV). At 24 test geometries of 12 pairs, a much finer grid, exact integrals on the same density, and dropping fewer nearly dependent functions each moved r²SCAN's repulsion by at most 0.004 eV, and at most 0.7%.", "lab_check": "This sort of pair hasn't been checked against measurements, which we have only for pairs of noble gases. Pairs of noble gases missed our check against 26 curves of 14 pairs, which were fitted to the scattering of fast beams between 1954 and 1974, and mostly come from one review (Leonas, Sov. Phys. Usp. 15, 266 (1973)). At the middles of those curves, from 0.4 to 78 eV, r²SCAN's closest approach is off by a mean 5.4% (the mark was 5%, the signed mean is +3.7% and the worst 13%), CCSD(T)'s by 5.4% and the ZBL formula's by 9.7%. In its changes between pairs, of a mean 0.61 Å, r²SCAN is off by 21% (the mark was a third), with the right sign in 219 of the 222 over 0.1 Å.", "doubts": ["CCSD(T) puts the free Co atom's configuration that is lowest in r²SCAN 0.6 eV over another. So the two methods' curves end in unlike atoms, and r²SCAN's last few eV are less sure, as are the formulas' errors against them.", "Some of these results are doubtful; see the notes after them."], "free_atoms_in_r²SCAN": {"Co": {"spin": 3, "highest_filled_level_eV": -4.22}, "Rh": {"spin": 3, "highest_filled_level_eV": -4.94, "spin_in_other_methods": {"LDA": 1, "MP2": 1}}}, "energies_eV": [{"distance_Å": 0.3, "r²SCAN": 7800.8, "LDA": 7780.9, "PBE0": 7796.4, "ωB97M-V": 7800.8, "Hartree–Fock": 7808.6, "MP2": 7805.0, "CCSD(T)": 7805.6, "ZBL": 7916.7, "Kr–C": 7731.7, "Molière": 8081.3}, {"distance_Å": 0.35, "r²SCAN": 5239.0, "LDA": 5223.2, "PBE0": 5236.0, "ωB97M-V": 5239.4, "Hartree–Fock": 5246.3, "MP2": 5242.1, "CCSD(T)": 5242.9, "ZBL": 5336.9, "Kr–C": 5225.0, "Molière": 5695.1}, {"distance_Å": 0.4, "r²SCAN": 3634.3, "LDA": 3620.8, "PBE0": 3631.6, "ωB97M-V": 3634.5, "Hartree–Fock": 3639.5, "MP2": 3637.0, "CCSD(T)": 3637.2, "ZBL": 3721.6, "Kr–C": 3643.4, "Molière": 4142.2}, {"distance_Å": 0.45, "r²SCAN": 2595.9, "LDA": 2584.4, "PBE0": 2593.7, "ωB97M-V": 2596.3, "Hartree–Fock": 2600.4, "MP2": 2598.4, "CCSD(T)": 2598.5, "ZBL": 2666.7, "Kr–C": 2605.3, "Molière": 3081.8}, {"distance_Å": 0.5, "r²SCAN": 1906.3, "LDA": 1896.7, "PBE0": 1905.0, "ωB97M-V": 1907.3, "Hartree–Fock": 1911.9, "MP2": 1908.8, "CCSD(T)": 1909.3, "ZBL": 1953.7, "Kr–C": 1902.4, "Molière": 2331.5}, {"distance_Å": 0.6, "r²SCAN": 1015.7, "LDA": 1008.7, "PBE0": 1014.7, "ωB97M-V": 1016.5, "Hartree–Fock": 1019.6, "MP2": 1016.2, "CCSD(T)": 1016.7, "ZBL": 1104.6, "Kr–C": 1066.9, "Molière": 1382.3}, {"distance_Å": 0.7, "r²SCAN": 547.5, "LDA": 542.4, "PBE0": 547.1, "ωB97M-V": 548.4, "Hartree–Fock": 551.0, "MP2": 547.3, "CCSD(T)": 548.0, "ZBL": 658.2, "Kr–C": 630.4, "Molière": 846.4}, {"distance_Å": 0.8, "r²SCAN": 310.1, "LDA": 306.0, "PBE0": 309.9, "ωB97M-V": 311.0, "Hartree–Fock": 313.8, "MP2": 309.5, "CCSD(T)": 310.5, "ZBL": 407.6, "Kr–C": 387.3, "Molière": 529.9}, {"distance_Å": 0.9, "r²SCAN": 182.3, "LDA": 178.8, "PBE0": 182.4, "ωB97M-V": 183.4, "Hartree–Fock": 187.0, "MP2": 181.3, "CCSD(T)": 182.9, "ZBL": 260.2, "Kr–C": 245.0, "Molière": 337.2}, {"distance_Å": 1.0, "r²SCAN": 109.2, "LDA": 105.8, "PBE0": 109.5, "ωB97M-V": 110.3, "Hartree–Fock": 115.0, "MP2": 107.6, "CCSD(T)": 109.9, "ZBL": 170.3, "Kr–C": 158.4, "Molière": 217.3}, {"distance_Å": 1.1, "r²SCAN": 65.48, "LDA": 62.11, "PBE0": 66.07, "ωB97M-V": 66.68, "Hartree–Fock": 72.68, "MP2": 63.18, "CCSD(T)": 66.35, "ZBL": 113.9, "Kr–C": 104.2, "Molière": 141.5}, {"distance_Å": 1.2, "r²SCAN": 38.85, "LDA": 35.48, "PBE0": 39.63, "ωB97M-V": 40.16, "Hartree–Fock": 47.3, "MP2": 36.11, "CCSD(T)": 39.73, "ZBL": 77.57, "Kr–C": 69.4, "Molière": 92.89}, {"distance_Å": 1.3, "r²SCAN": 22.46, "LDA": 19.13, "PBE0": 23.31, "ωB97M-V": 23.83, "Hartree–Fock": 31.39, "MP2": 19.64, "CCSD(T)": 23.3, "ZBL": 53.76, "Kr–C": 46.7, "Molière": 61.41}, {"distance_Å": 1.4, "r²SCAN": 12.39, "LDA": 9.144, "PBE0": 13.28, "ωB97M-V": 13.77, "Hartree–Fock": 21.48, "MP2": 9.808, "CCSD(T)": 13.13, "ZBL": 37.84, "Kr–C": 31.69, "Molière": 40.84}, {"distance_Å": 1.5, "r²SCAN": 6.304, "LDA": 3.159, "PBE0": 7.226, "ωB97M-V": 7.696, "Hartree–Fock": 14.82, "MP2": 3.756, "ZBL": 27.03, "Kr–C": 21.64, "Molière": 27.3}, {"distance_Å": 1.6, "r²SCAN": 2.475, "LDA": -0.341, "PBE0": 3.583, "ωB97M-V": 4.002, "Hartree–Fock": 10.08, "MP2": 0.386, "CCSD(T)": 3.363, "ZBL": 19.56, "Kr–C": 14.86, "Molière": 18.33}, {"distance_Å": 1.8, "r²SCAN": -1.49, "LDA": -3.904, "PBE0": -0.448, "ωB97M-V": -0.109, "Hartree–Fock": 4.855, "MP2": -1.285, "CCSD(T)": -0.79, "ZBL": 10.6, "Kr–C": 7.098, "Molière": 8.355}, {"distance_Å": 2.0, "r²SCAN": -2.552, "LDA": -4.812, "PBE0": -1.56, "ωB97M-V": -1.322, "Hartree–Fock": 2.073, "MP2": -1.586, "CCSD(T)": -1.954, "ZBL": 5.981, "Kr–C": 3.437, "Molière": 3.857}], "closest_approach": {"about": "The turning point of a head-on collision with that energy in the centre-of-mass frame, by interpolating each method's energies.", "values": [{"energy_eV": 1, "distance_Å": {"r²SCAN": 1.653, "LDA": 1.555, "PBE0": 1.699, "ωB97M-V": 1.72, "MP2": 1.572, "CCSD(T)": 1.686, "ZBL": 2.695, "Kr–C": 2.347, "Molière": 2.355}, "formulas'_errors_in_%_of_r²SCAN's_distance": {"ZBL": 63.1, "Kr–C": 42.0, "Molière": 42.5}, "of_the_methods_but_Hartree–Fock": {"spread_in_%_of_r²SCAN's_distance": 9.9, "against_ZBL": "all stop the atoms closer together"}}, {"energy_eV": 3, "distance_Å": {"r²SCAN": 1.583, "LDA": 1.504, "PBE0": 1.62, "ωB97M-V": 1.634, "Hartree–Fock": 1.916, "MP2": 1.517, "CCSD(T)": 1.612, "ZBL": 2.257, "Kr–C": 2.038, "Molière": 2.066}, "formulas'_errors_in_%_of_r²SCAN's_distance": {"ZBL": 42.5, "Kr–C": 28.7, "Molière": 30.5}, "of_the_methods_but_Hartree–Fock": {"spread_in_%_of_r²SCAN's_distance": 8.2, "against_ZBL": "all stop the atoms closer together"}}, {"energy_eV": 10, "distance_Å": {"r²SCAN": 1.434, "LDA": 1.389, "PBE0": 1.448, "ωB97M-V": 1.456, "Hartree–Fock": 1.602, "MP2": 1.398, "CCSD(T)": 1.446, "ZBL": 1.82, "Kr–C": 1.707, "Molière": 1.754}, "formulas'_errors_in_%_of_r²SCAN's_distance": {"ZBL": 26.9, "Kr–C": 19.0, "Molière": 22.3}, "of_the_methods_but_Hartree–Fock": {"spread_in_%_of_r²SCAN's_distance": 4.7, "against_ZBL": "all stop the atoms closer together"}}, {"energy_eV": 30, "distance_Å": {"r²SCAN": 1.248, "LDA": 1.228, "PBE0": 1.253, "ωB97M-V": 1.256, "Hartree–Fock": 1.312, "MP2": 1.232, "CCSD(T)": 1.253, "ZBL": 1.469, "Kr–C": 1.414, "Molière": 1.476}, "formulas'_errors_in_%_of_r²SCAN's_distance": {"ZBL": 17.7, "Kr–C": 13.3, "Molière": 18.3}, "of_the_methods_but_Hartree–Fock": {"spread_in_%_of_r²SCAN's_distance": 2.2, "against_ZBL": "all stop the atoms closer together"}}, {"energy_eV": 100, "distance_Å": {"r²SCAN": 1.017, "LDA": 1.011, "PBE0": 1.018, "ωB97M-V": 1.019, "Hartree–Fock": 1.03, "MP2": 1.014, "CCSD(T)": 1.019, "ZBL": 1.133, "Kr–C": 1.11, "Molière": 1.182}, "formulas'_errors_in_%_of_r²SCAN's_distance": {"ZBL": 11.4, "Kr–C": 9.1, "Molière": 16.2}, "of_the_methods_but_Hartree–Fock": {"spread_in_%_of_r²SCAN's_distance": 0.9, "against_ZBL": "all stop the atoms closer together"}}, {"energy_eV": 300, "distance_Å": {"r²SCAN": 0.806, "LDA": 0.804, "PBE0": 0.806, "ωB97M-V": 0.807, "Hartree–Fock": 0.808, "MP2": 0.806, "CCSD(T)": 0.806, "ZBL": 0.868, "Kr–C": 0.855, "Molière": 0.926}, "formulas'_errors_in_%_of_r²SCAN's_distance": {"ZBL": 7.6, "Kr–C": 6.1, "Molière": 14.9}, "of_the_methods_but_Hartree–Fock": {"spread_in_%_of_r²SCAN's_distance": 0.4, "against_ZBL": "all stop the atoms closer together"}}, {"energy_eV": 1000, "distance_Å": {"r²SCAN": 0.603, "LDA": 0.601, "PBE0": 0.602, "ωB97M-V": 0.603, "Hartree–Fock": 0.603, "MP2": 0.603, "CCSD(T)": 0.603, "ZBL": 0.619, "Kr–C": 0.612, "Molière": 0.665}, "formulas'_errors_in_%_of_r²SCAN's_distance": {"ZBL": 2.7, "Kr–C": 1.5, "Molière": 10.4}, "of_the_methods_but_Hartree–Fock": {"spread_in_%_of_r²SCAN's_distance": 0.2, "against_ZBL": "all stop the atoms closer together"}}, {"energy_eV": 3000, "distance_Å": {"r²SCAN": 0.428, "LDA": 0.4274, "PBE0": 0.4279, "ωB97M-V": 0.428, "Hartree–Fock": 0.4282, "MP2": 0.4281, "CCSD(T)": 0.4281, "ZBL": 0.4319, "Kr–C": 0.4286, "Molière": 0.4547}, "formulas'_errors_in_%_of_r²SCAN's_distance": {"ZBL": 0.9, "Kr–C": 0.1, "Molière": 6.2}, "of_the_methods_but_Hartree–Fock": {"spread_in_%_of_r²SCAN's_distance": 0.2, "against_ZBL": "all stop the atoms closer together"}}]}, "momentum_transfer_cross_section": {"about": "The classical scattering integral of 1 − cos θ over the impact area, at that energy in the centre-of-mass frame, by our own quadrature. A calculated curve counts only where it's positive, so the pair's attraction is left out. The nuclear stopping is the energy that the moving atom loses to one at rest, integrated over the impact area, and so is that area times half its loss in a head-on collision. It's for the elements' mean masses, and leaves out electronic stopping.", "values": [{"energy_eV": 100, "area_Å²": {"r²SCAN": 3.73, "LDA": 3.67, "PBE0": 3.73, "ωB97M-V": 3.74, "MP2": 3.69, "CCSD(T)": 3.74, "ZBL": 4.72, "Kr–C": 4.5, "Molière": 5.03}, "formulas'_errors_in_%_of_r²SCAN's_area": {"ZBL": 26.6, "Kr–C": 20.6, "Molière": 34.9}, "nuclear_stopping": {"Co on Rh": {"energy_in_the_laboratory_eV": 157, "eV_Å²": {"r²SCAN": 271.0, "ZBL": 344.0}}, "Rh on Co": {"energy_in_the_laboratory_eV": 275, "eV_Å²": {"r²SCAN": 474.0, "ZBL": 600.0}}}}, {"energy_eV": 300, "area_Å²": {"r²SCAN": 2.41, "LDA": 2.39, "PBE0": 2.4, "ωB97M-V": 2.41, "MP2": 2.41, "CCSD(T)": 2.41, "ZBL": 2.84, "Kr–C": 2.75, "Molière": 3.19}, "formulas'_errors_in_%_of_r²SCAN's_area": {"ZBL": 17.9, "Kr–C": 14.4, "Molière": 32.7}, "nuclear_stopping": {"Co on Rh": {"energy_in_the_laboratory_eV": 472, "eV_Å²": {"r²SCAN": 526.0, "ZBL": 620.0}}, "Rh on Co": {"energy_in_the_laboratory_eV": 824, "eV_Å²": {"r²SCAN": 918.0, "ZBL": 1080.0}}}}, {"energy_eV": 1000, "area_Å²": {"r²SCAN": 1.37, "LDA": 1.37, "PBE0": 1.37, "ωB97M-V": 1.37, "MP2": 1.38, "CCSD(T)": 1.37, "ZBL": 1.5, "Kr–C": 1.47, "Molière": 1.74}, "formulas'_errors_in_%_of_r²SCAN's_area": {"ZBL": 9.2, "Kr–C": 6.7, "Molière": 26.7}, "nuclear_stopping": {"Co on Rh": {"energy_in_the_laboratory_eV": 1573, "eV_Å²": {"r²SCAN": 1000.0, "ZBL": 1090.0}}, "Rh on Co": {"energy_in_the_laboratory_eV": 2746, "eV_Å²": {"r²SCAN": 1750.0, "ZBL": 1910.0}}}}, {"energy_eV": 3000, "area_Å²": {"r²SCAN": 0.749, "LDA": 0.747, "PBE0": 0.748, "ωB97M-V": 0.749, "MP2": 0.75, "CCSD(T)": 0.749, "ZBL": 0.765, "Kr–C": 0.752, "Molière": 0.873}, "formulas'_errors_in_%_of_r²SCAN's_area": {"ZBL": 2.2, "Kr–C": 0.4, "Molière": 16.6}, "nuclear_stopping": {"Co on Rh": {"energy_in_the_laboratory_eV": 4718, "eV_Å²": {"r²SCAN": 1640.0, "ZBL": 1670.0}}, "Rh on Co": {"energy_in_the_laboratory_eV": 8238, "eV_Å²": {"r²SCAN": 2860.0, "ZBL": 2920.0}}}}]}, "electronic_states": {"about": "In r²SCAN. The screening is the energy as a share of the bare nuclei's repulsion. The spin is the excess of electrons with one spin over those with the other, or 2S. Where S² is well over S(S + 1), the determinant mixes several spin states, and its spin needn't be the true ground state's. Other methods' spins are given where their lowest configuration's differs. A dipole is positive if the second atom's end is. The next configuration's energy is over the lowest's, and is given only where one that was run lies within 1 eV. It has to differ in its numbers of σ, π, δ or φ electrons, or of doubly filled orbitals.", "values": [{"distance_Å": 0.3, "screening": 0.134, "electrons": "30 σ, 30 π, 12 δ", "spin": 2, "S²": 2.0, "highest_filled_level_eV": -4.7, "dipole_D": -0.27, "starts_tried": 10}, {"distance_Å": 0.35, "screening": 0.105, "electrons": "29 σ, 31 π, 12 δ", "spin": 2, "S²": 2.01, "highest_filled_level_eV": -4.24, "dipole_D": 1.94, "next_configuration_eV": 0.3, "starts_tried": 11}, {"distance_Å": 0.4, "screening": 0.0831, "electrons": "29 σ, 31 π, 12 δ", "spin": 2, "S²": 2.01, "highest_filled_level_eV": -4.84, "dipole_D": 2.14, "next_configuration_eV": 0.56, "starts_tried": 11}, {"distance_Å": 0.45, "screening": 0.0668, "electrons": "29 σ, 31 π, 12 δ", "spin": 2, "S²": 2.01, "highest_filled_level_eV": -4.71, "dipole_D": 2.42, "next_configuration_eV": 0.57, "starts_tried": 19}, {"distance_Å": 0.5, "screening": 0.0545, "electrons": "29 σ, 31 π, 12 δ", "spin": 2, "S²": 2.01, "highest_filled_level_eV": -4.1, "dipole_D": 3.72, "next_configuration_eV": 0.49, "starts_tried": 19}, {"distance_Å": 0.6, "screening": 0.0348, "electrons": "30 σ, 30 π, 12 δ", "spin": 2, "S²": 2.05, "highest_filled_level_eV": -4.53, "dipole_D": 0.97, "next_configuration_eV": 0.81, "starts_tried": 24}, {"distance_Å": 0.7, "screening": 0.0219, "electrons": "30 σ, 30 π, 12 δ", "spin": 2, "S²": 2.07, "highest_filled_level_eV": -4.43, "dipole_D": 0.87, "next_configuration_eV": 0.82, "starts_tried": 23}, {"distance_Å": 0.8, "screening": 0.0142, "electrons": "30 σ, 30 π, 12 δ", "spin": 2, "S²": 2.13, "highest_filled_level_eV": -4.52, "dipole_D": 0.72, "next_configuration_eV": 0.83, "starts_tried": 22}, {"distance_Å": 0.9, "screening": 0.00938, "electrons": "30 σ, 30 π, 12 δ", "spin": 2, "S²": 2.2, "highest_filled_level_eV": -4.55, "dipole_D": 0.73, "next_configuration_eV": 0.75, "starts_tried": 21}, {"distance_Å": 1.0, "screening": 0.00624, "electrons": "30 σ, 30 π, 12 δ", "spin": 2, "S²": 2.25, "highest_filled_level_eV": -4.46, "dipole_D": 0.96, "next_configuration_eV": 0.59, "starts_tried": 20}, {"distance_Å": 1.1, "screening": 0.00412, "electrons": "30 σ, 30 π, 12 δ", "spin": 2, "S²": 2.27, "highest_filled_level_eV": -4.25, "dipole_D": 1.27, "next_configuration_eV": 0.47, "starts_tried": 19}, {"distance_Å": 1.2, "screening": 0.00266, "electrons": "30 σ, 30 π, 12 δ", "spin": 2, "S²": 2.24, "highest_filled_level_eV": -3.97, "dipole_D": 1.34, "next_configuration_eV": 0.43, "starts_tried": 38}, {"distance_Å": 1.3, "screening": 0.00167, "electrons": "30 σ, 30 π, 12 δ", "spin": 2, "S²": 2.16, "highest_filled_level_eV": -3.81, "dipole_D": 1.07, "next_configuration_eV": 0.55, "starts_tried": 38}, {"distance_Å": 1.4, "screening": 0.000992, "electrons": "30 σ, 30 π, 12 δ", "spin": 2, "S²": 2.06, "highest_filled_level_eV": -3.9, "dipole_D": 0.84, "spin_in_other_methods": {"MP2": 0}, "next_configuration_eV": 0.76, "starts_tried": 45}, {"distance_Å": 1.5, "screening": 0.00054, "electrons": "30 σ, 30 π, 12 δ", "spin": 2, "S²": 2.02, "highest_filled_level_eV": -3.75, "dipole_D": 0.74, "spin_in_other_methods": {"Hartree–Fock": 4, "MP2": 0}, "next_configuration_eV": 0.32, "starts_tried": 42}, {"distance_Å": 1.6, "screening": 0.000226, "electrons": "31 σ, 30 π, 11 δ", "spin": 4, "S²": 6.02, "highest_filled_level_eV": -4.12, "dipole_D": 0.35, "spin_in_other_methods": {"LDA": 2, "MP2": 0}, "next_configuration_eV": 0.2, "starts_tried": 44}, {"distance_Å": 1.8, "screening": -0.000153, "electrons": "31 σ, 30 π, 11 δ", "spin": 4, "S²": 6.03, "highest_filled_level_eV": -4.27, "dipole_D": 0.38, "spin_in_other_methods": {"Hartree–Fock": 6, "MP2": 0}, "next_configuration_eV": 0.84, "starts_tried": 40}, {"distance_Å": 2.0, "screening": -0.000292, "electrons": "31 σ, 30 π, 11 δ", "spin": 4, "S²": 6.05, "highest_filled_level_eV": -4.16, "dipole_D": 0.37, "spin_in_other_methods": {"Hartree–Fock": 6}, "next_configuration_eV": 0.41, "starts_tried": 50}]}, "convergence_with_the_basis": [{"distance_Å": 0.45, "r²SCAN_eV": {"double_zeta": 2635.7, "triple_zeta": 2595.9, "quadruple_zeta": 2590.0}, "triple_over_quadruple_in_%": 0.2}, {"distance_Å": 0.8, "r²SCAN_eV": {"double_zeta": 315.4, "triple_zeta": 310.1, "quadruple_zeta": 309.2}, "triple_over_quadruple_in_%": 0.3}, {"distance_Å": 1.3, "r²SCAN_eV": {"double_zeta": 23.18, "triple_zeta": 22.46, "quadruple_zeta": 22.4}, "triple_over_quadruple_in_%": 0.2}, {"distance_Å": 1.6, "r²SCAN_eV": {"double_zeta": 2.607, "triple_zeta": 2.475, "quadruple_zeta": 2.495}, "triple_over_quadruple_in_%": -0.8}], "against_VASP": {"about": "How close VASP's PAW files can come. These are other runs than those above: r²SCAN without spin and with Fermi smearing of 0.3 eV, for the pair and its atoms, so that both codes treat spin and occupations alike. The values are free energies. VASP had its PBE-made files, a cubic box of 11 Å and the stated cutoff. Its error is against PySCF with all electrons, and includes those of its frozen cores, its overlapping spheres, its cutoff and its box, and that of PySCF's basis. The box's reached 3.5% in tests with Cs, at 3 eV. VASP's error is given as a percentage only where the all-electron repulsion is over 3 eV. A null is a run that didn't converge or finish, as VASP's may not where its spheres overlap far.", "values": [{"distance_Å": 1.0, "all_electrons_eV": 107.5, "VASP_eV": {"Co and Rh at 400 eV": 13.63, "Co_pv and Rh_pv at 400 eV": 106.4, "Co_sv_GW and Rh_sv_GW at 900 eV": 137.2}, "error_in_%": {"Co and Rh at 400 eV": -87.3, "Co_pv and Rh_pv at 400 eV": -1.0, "Co_sv_GW and Rh_sv_GW at 900 eV": 27.7}}, {"distance_Å": 1.1, "all_electrons_eV": 63.66, "VASP_eV": {"Co and Rh at 400 eV": 6.173, "Co_pv and Rh_pv at 400 eV": 57.48, "Co_sv_GW and Rh_sv_GW at 900 eV": 75.62}, "error_in_%": {"Co and Rh at 400 eV": -90.3, "Co_pv and Rh_pv at 400 eV": -9.7, "Co_sv_GW and Rh_sv_GW at 900 eV": 18.8}}, {"distance_Å": 1.2, "all_electrons_eV": 36.95, "VASP_eV": {"Co and Rh at 400 eV": 3.837, "Co_pv and Rh_pv at 400 eV": 31.9, "Co_sv_GW and Rh_sv_GW at 900 eV": 41.82}, "error_in_%": {"Co and Rh at 400 eV": -89.6, "Co_pv and Rh_pv at 400 eV": -13.7, "Co_sv_GW and Rh_sv_GW at 900 eV": 13.2}}, {"distance_Å": 1.3, "all_electrons_eV": 20.59, "VASP_eV": {"Co and Rh at 400 eV": 2.968, "Co_pv and Rh_pv at 400 eV": 18.26, "Co_sv_GW and Rh_sv_GW at 900 eV": 22.57}, "error_in_%": {"Co and Rh at 400 eV": -85.6, "Co_pv and Rh_pv at 400 eV": -11.3, "Co_sv_GW and Rh_sv_GW at 900 eV": 9.6}}, {"distance_Å": 1.4, "all_electrons_eV": 10.63, "VASP_eV": {"Co and Rh at 400 eV": 2.092, "Co_pv and Rh_pv at 400 eV": 10.45, "Co_sv_GW and Rh_sv_GW at 900 eV": 11.41}, "error_in_%": {"Co and Rh at 400 eV": -80.3, "Co_pv and Rh_pv at 400 eV": -1.7, "Co_sv_GW and Rh_sv_GW at 900 eV": 7.3}}, {"distance_Å": 1.5, "all_electrons_eV": 4.6, "VASP_eV": {"Co and Rh at 400 eV": 0.921, "Co_pv and Rh_pv at 400 eV": 5.513, "Co_sv_GW and Rh_sv_GW at 900 eV": 4.921}, "error_in_%": {"Co and Rh at 400 eV": -80.0, "Co_pv and Rh_pv at 400 eV": 19.8, "Co_sv_GW and Rh_sv_GW at 900 eV": 7.0}}, {"distance_Å": 1.6, "all_electrons_eV": 0.962, "VASP_eV": {"Co and Rh at 400 eV": -0.414, "Co_pv and Rh_pv at 400 eV": 2.076, "Co_sv_GW and Rh_sv_GW at 900 eV": 1.122}}, {"distance_Å": 1.8, "all_electrons_eV": -2.432, "VASP_eV": {"Co and Rh at 400 eV": -2.557, "Co_pv and Rh_pv at 400 eV": -1.95, "Co_sv_GW and Rh_sv_GW at 900 eV": -2.37}}, {"distance_Å": 2.0, "all_electrons_eV": -3.337, "VASP_eV": {"Co and Rh at 400 eV": -3.348, "Co_pv and Rh_pv at 400 eV": -3.232, "Co_sv_GW and Rh_sv_GW at 900 eV": -3.305}}, {"distance_Å": 2.2, "all_electrons_eV": -3.267, "VASP_eV": {"Co and Rh at 400 eV": -3.269, "Co_pv and Rh_pv at 400 eV": -3.236, "Co_sv_GW and Rh_sv_GW at 900 eV": -3.245}}]}, "notes_on_the_results": {"doubts": ["CCSD(T) isn't given at 1.5 Å, where its two bases seem to have ended in unlike determinants.", "At 1.3, 1.4, 1.6, 1.8, 2 Å a coupled-cluster amplitude is over 0.25, so one determinant describes the pair poorly, and MP2 and CCSD(T) are less sure there.", "At 1.3, 1.4, 1.6 Å MP2 is over 1.5 eV and over 10% from CCSD(T), so its second order isn't enough there."]}, "run_times": ["a free atom's levels in PySCF, in r²SCAN and then Hartree–Fock, to choose its frozen core, 2 runs (1 atoms): 7 to 23 s each on 16 vCPUs (AMD EPYC).", "all-electron runs of a free atom in PySCF: a search of its configurations in r²SCAN, and then LDA, PBE0, ωB97M-V, Hartree–Fock, MP2 and CCSD(T), 2 runs (1 atoms): 148 to 159 s each on 16 vCPUs (AMD EPYC, Intel Xeon).", "all-electron runs of the pair at each distance in PySCF: a search of its configurations in r²SCAN, and then LDA, PBE0, ωB97M-V, Hartree–Fock, MP2 and CCSD(T) (2 atoms): 10,565 s on 32 vCPUs (Intel Xeon).", "a search of the pair's configurations, in all-electron Hartree–Fock in PySCF (2 atoms): 3,726 s on 16 vCPUs (AMD EPYC).", "all-electron runs of a free atom in PySCF, from each high-spin filling of its s and d orbitals: r²SCAN, LDA, PBE0, ωB97M-V, Hartree–Fock, MP2 and CCSD(T), 2 runs (1 atoms): 153 to 159 s each on 16 vCPUs (AMD EPYC, Intel Xeon).", "all-electron r²SCAN single points without spin in PySCF, of the pair and its atoms (2 atoms): 317 s on 16 vCPUs (Intel Xeon)."]}